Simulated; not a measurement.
{"formula": "La5Pd5Zn2", "space_group": "C2/m", "property": "relaxed structure and formation energy", "method": {"name": "r²SCAN", "program": "dft", "known_error": "On alloys and other crystals with few anions or none in our tests, it missed measured formation enthalpies by 0.05 eV per atom and volumes by 1.5% on average. Its competing phases and elements may have used any of our builds. Put on one zero, their energies agreed within 0.13 meV per atom in nine of ten, but about one magnetic run in fifty ended in another state."}, "notes": ["A learned potential took the relaxation's first steps, and DFT finished it. No distortion of lower symmetry was looked for, except any that an order of spins or orbitals brings, so the crystal may be unstable against one.", "The hull is built from a list of measured and predicted phases of these elements, in the same method. Most of those were relaxed by a learned potential and then loosely by DFT, which in a few left the potential's cell as it was.", "In our tests the cohesive energies of 22 transition metals missed by 0.4 eV per atom on average, and a compound carries its elements' errors in proportion.", "The states at the Fermi level are averaged over about 0.1 eV.", "A label such as La1 counts that element's sites, in the structure's order.", "The formation energy is relative to double hcp La, fcc Pd (ferromagnetic in r²SCAN, unlike the real metal; the moments lower that metal by about 10 meV per Pd atom) and hcp Zn.", "Our list of phases has no other structure of this formula, so none was compared."], "structure": {"cell": {"a": 15.587, "b": 4.085, "c": 11.442, "beta": 127.25}, "sites": [["La", "2a", 0, 0, 0], ["La", "4i", 0.0987, 0, 0.4211], ["La", "4i", 0.1929, 0, 0.8251], ["Pd", "2d", 0, 0.5, 0.5], ["Pd", "4i", 0.271, 0, 0.3325], ["Pd", "4i", 0.4408, 0, 0.1446], ["Zn", "4i", 0.351, 0, 0.7383]], "relaxed_in": "r²SCAN", "before_relaxation": {"source": "a calculated one from the Alexandria database", "space_group": "C2/m", "cell": {"a": 15.69, "b": 4.123, "c": 11.442, "beta": 127.69}, "sites": [["La", "2a", 0, 0, 0], ["La", "4i", 0.0984, 0, 0.4205], ["La", "4i", 0.1937, 0, 0.8251], ["Pd", "2d", 0, 0.5, 0.5], ["Pd", "4i", 0.2703, 0, 0.3335], ["Pd", "4i", 0.4377, 0, 0.1424], ["Zn", "4i", 0.3526, 0, 0.7394]]}}, "values": {"formation_energy_eV_per_atom": -0.724, "energy_above_hull_meV_per_atom": 60, "cohesive_energy_eV_per_atom": 4.32, "band_gap_eV": 0.0, "states_at_fermi_level_per_eV_per_atom": 0.57, "unenhanced_sommerfeld_coefficient_mJ_per_K2_per_mol_of_atoms": 1.35, "density_g_per_cm3": 7.77, "volume_Å3_per_atom": 24.16, "magnetic_order": "none", "dimensions_of_bonding": 3, "is_polar": false, "nearest_neighbours_Å": {"Pd–Zn": 2.56, "Pd–Pd": 2.85, "La–Pd": 2.99}, "neighbours": {"La1": "6 Pd (4 at 3.10 and 2 at 3.59 Å) and 4 Zn at 3.18 Å", "La2": "7 Pd at 3.01 to 3.40 Å, 3 Zn (2 at 3.14 and 1 at 3.37 Å) and 2 La at 3.62 and 3.91 Å", "La3": "7 Pd at 2.99 to 3.68 Å, 1 Zn at 3.17 Å and 4 La (1 at 3.62, 2 at 3.84 and 1 at 3.91 Å)", "Pd1": "4 Pd (2 at 2.85 and 2 at 3.58 Å) and 8 La (4 at 3.01 and 4 at 3.68 Å)", "Pd2": "2 Zn at 2.56 Å (106° apart), 1 Pd at 2.85 Å and 6 La at 2.99 to 3.59 Å", "Pd3": "1 Zn at 2.66 Å, 7 La at 3.08 to 3.35 Å and 1 Pd at 3.58 Å", "Zn": "3 Pd (2 at 2.56 and 1 at 2.66 Å) and 6 La at 3.14 to 3.37 Å"}, "lowest_mixture_of_other_formulas": [{"formula": "LaPd", "space_group": "Cmcm", "share_of_atoms": 0.5, "formation_energy_eV_per_atom": -0.844, "structure_is_from": "the Materials Project"}, {"formula": "LaPdZn", "space_group": "Pnma", "share_of_atoms": 0.5, "formation_energy_eV_per_atom": -0.723, "structure_is_from": "the Materials Project"}], "energy_above_that_mixture_meV_per_atom": 60}, "notes_on_the_results": {"notes": ["No lower state came from starting with parallel or opposed spins."]}, "run_times": {"relaxation_and_ground_state": ["The learned potential PET-MAD, first guess at the structure, which DFT may not use (12 atoms): 14 s on 4 vCPUs (AMD EPYC).", "r²SCAN single point, 3 runs (12 atoms): from 21 s (120 k-points, light settings) to 34 s (40 k-points, spin-polarised) on 4 vCPUs (Intel Xeon), summing to 81 s.", "r²SCAN single point, 9 runs: from 8 s (12 atoms, 120 k-points, spin-polarised, light settings) to 45 s (24 atoms, 72 k-points, spin-polarised, light settings) on 16 vCPUs (AMD EPYC), summing to 2.3 min.", "r²SCAN relaxation (12 atoms, 135 k-points, 6 steps): 24 s on 16 vCPUs (AMD EPYC).", "r²SCAN single point with band energies (12 atoms, 180 k-points, bands at 225 k-points): 25 s on 16 vCPUs (AMD EPYC).", "Together these used 56 vCPU-minutes."]}}